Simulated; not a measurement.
{"formula": "Rb2NaCrBr6", "space_group": "Fm-3m", "property": "orbital make-up of the electronic states", "method": {"name": "r²SCAN+U+rVV10 (U = 1 eV on Cr), with Löwdin's projections of the states", "program": "our DFT code", "known_error": "In our tests on eleven compounds of Cr to Ni, VASP's U, which acts on other orbitals than our DFT code's, gave the d states 1 to 9 points more of the valence edge, in one made the lowest empty state another band's, and moved the d states' centre up by up to 0.4 eV and the anion's p down by up to 0.6 in the five where those were compared, while another choice of orbitals often changes a share by 10 to 60% of itself."}, "notes": ["Our DFT code projects the states on free atoms' orbitals, made orthogonal by Löwdin's method, and our own script averages over energy, so counts and shares are approximate.", "A shell's centre is the mean energy of the middle 80% of its filled states, over all its element's atoms, and its marks are the means around their 10% and 90% points. Its count includes its share of the bonds, so a formally empty shell has one too.", "Energies are from the valence-band top, and states are counted down to −17 eV. A shell may have gaps between its marks, so its centre is a mean and needn't be a level. Weight in a distant band can pull a mark far out, and the centre too.", "The U lowers the filled states of the shell that it acts on and raises the empty ones, so these figures depend on its size.", "The shares of the highest filled and the lowest empty state are means over any states that are degenerate with them. Those within 0.3 eV can differ, since a flatter band nearby can outweigh that state.", "The rest of the states lies in shells that aren't named, such as most elements' outer s, or in no orbital, as between the atoms. Most metals' empty p shells aren't projected on, so their neighbours' counts and shares take in part of that weight.", "These states are calculated without spin–orbit coupling, which would split Br 4p and Rb 4p.", "The remaining notes are on the crystal's structure and ground state.", "In our tests on five chlorides and bromides, the gap in r²SCAN with a U was up to 1.5 eV too narrow.", "r²SCAN+U+rVV10 can choose the wrong magnetic order, or give one to a crystal that really has none."], "values": {"filled_shells": {"Rb 4p": {"electrons_per_atom": 6.0, "centre_eV": -9.41, "lower_mark_eV": -9.4, "upper_mark_eV": -9.4}, "Cr 3d": {"electrons_per_atom": 4.5, "centre_eV": -2.28, "lower_mark_eV": -3.7, "upper_mark_eV": -0.7}, "Br 4p": {"electrons_per_atom": 5.6, "centre_eV": -1.52, "lower_mark_eV": -3.1, "upper_mark_eV": -0.4}}, "shares_within_0.3_eV_of_the_valence_band_top_percent": {"Br 4p": 99}, "shares_within_0.3_eV_of_the_conduction_band_bottom_percent": {"Cr 3d": 58, "Br 4p": 33, "the rest": 9}, "shares_of_the_highest_filled_state_percent": {"Br 4p": 100}, "shares_of_the_lowest_empty_state_percent": {"Cr 3d": 62, "Br 4p": 25, "the rest": 13}}, "structure": {"cell": {"a": 10.657}, "sites": [["Rb", "8c", 0.25, 0.25, 0.25], ["Na", "4a", 0, 0, 0], ["Cr", "4b", 0.5, 0.5, 0.5], ["Br", "24e", 0.2645, 0, 0]], "relaxed_in": "r²SCAN+U+rVV10 (U = 1 eV on Cr)", "starting_structure": "a calculated one from the Alexandria database"}, "ground_state": {"method": "r²SCAN+U+rVV10", "program": "our DFT code", "energy_above_hull_meV_per_atom": 18, "magnetic_order": "antiferromagnetic"}, "notes_on_the_results": {"notes": ["The highest energy at which Rb 4p holds most of the states is −9.34 eV, and the next band begins 5.00 eV above that."]}, "run_times": {"this_property": ["Our DFT code, r²SCAN+U+rVV10 single point with density of states (20 atoms, 48 k-points, 384-point k-mesh for the density of states, spin-polarised): 57 s on 16 vCPUs (Intel Xeon)."]}}